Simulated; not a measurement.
{"subject": "Diffusion of one Al adatom on bare RuAl(110)", "series": ["Adatoms on bare RuAl(110), in which the adatom changes", "Al adatoms on bare faces of compounds and semiconductors, in which the substrate changes"], "substrate": "The cell has Al₃₂Ru₃₂ and one adatom, in 11.91 × 10.31 Å at 125°, and is 21.8 Å high. The slab was cut from the bulk crystal, with 4 atomic layers. The lowest 2 are held at the bulk's places. Its lattice constants are r²SCAN+rVV10's. In r²SCAN+rVV10 this slab is slightly lower with weak magnetic moments, which may be an artefact of the functional. The clean slab was relaxed in each semilocal method, also from one random shake, which found nothing lower by over 0.02 eV.", "method": {"rev-vdW-DF2": "Plane-wave PAW in the DFT code, with a cutoff of 420 eV (the middle of a smooth one), 3 × 3 k-points centred on Γ, Gaussian smearing of 0.15 eV extrapolated to zero, and a dipole correction. Sites and saddles were run without spin, unless a test of each found a lower magnetic state. Each site and saddle is converged to 0.03 eV/Å on DFT's own forces, and each saddle's DFT curvature along its path is negative or nearly zero, unless a doubt says otherwise. Forces had an SCF tolerance of 1e-6 eV an atom, which is looser than the default. Each energy had the default, and the program's search for lower electronic states. In a magnetic slab that search keeps the order of the slab's moments.", "r²SCAN+rVV10": "Converged in the same way in the same cell, with a cutoff of 450 eV. Its points began at rev-vdW-DF2's, and it had no search of its own for other sites or paths.", "RPBE": "Converged in the same way in the same cell, with a cutoff of 420 eV. Its points began at rev-vdW-DF2's, and it had no search of its own for other sites or paths.", "search": "The learned potential PET-MAD-S v1.6.0 and then PET-OMat-S v1.0.0, corrected to this case's 16 rev-vdW-DF2 points, proposed the structures. From 9 unlike places it found 2 sites and traced 2 paths between sites. Exchange with the surface's atoms isn't covered. Every energy here is DFT's, but which sites a saddle joins, and the stability of each point in other directions, rest on that corrected potential.", "left_out": "The energies have no zero-point or thermal part, and no spin–orbit coupling. The cell is neutral, and the surface has no defects but those named."}, "known_errors": ["Against 87 measured barriers on flat faces, mostly of metals, r²SCAN+rVV10's median error is 26% (0.08 eV), more often too high than too low, which misses our mark of 20%. Between cases that share an adatom or a substrate and differ by over 0.1 eV, it has the right order in 169 of 186 pairs, with a mean error of 47% of the mean difference. The measurements have errors too, and those of different laboratories sometimes differ severalfold. Only 9 of them aren't on metals (Ge(001), Si(001), TiO2(110), graphene), and there the median error is 31% (0.09 eV), or 26% in PBEsol.", "Against 26 measured adsorption energies of metal atoms, nearly all on metals, r²SCAN+rVV10's median error is 26% (0.53 eV; always guessing the measured median gives 15%), and it binds too strongly in 21. That misses our mark of 10%.", "A harder search from other starts, begun on another potential, was made for 19 random cases of this sort (4 slower ones, on the less symmetric faces above all, had not ended, and may do worse). It changed 1 of 18 barriers by over 0.03 eV (+0.12 eV), and 3 more had a value in only one of the searches. Rearranged structures are only met by chance, and it met one over 0.1 eV below the usual search's lowest in 4 of those cases. In one its lowest site was 0.1 eV (3%) lower.", "Thicker or wider slabs of this sort weren't tried with an adatom."], "meanings": "An adsorption energy is from the clean slab and the free atom, and is negative where the atom binds. A barrier for hopping is the highest saddle on the lowest route that was found from the adatom's lowest site to a copy of it, less that site's energy. A structure counts as rearranged, and not as a site, if an atom of the slab has left its place, or if the adatom lies over 2 Å below where it would touch the slab from above (by covalent radii).", "doubts": ["Some of these results are doubtful; see the notes after them."], "energies_eV": {"barrier for hopping, in the easiest direction": {"rev-vdW-DF2": 0.742, "r²SCAN+rVV10": 0.852, "RPBE": 0.719}, "barrier for hopping, in any other direction": {"rev-vdW-DF2": 0.966, "r²SCAN+rVV10": 1.048, "RPBE": 0.899}, "adsorption energy": {"rev-vdW-DF2": -4.212, "r²SCAN+rVV10": -4.535, "RPBE": -3.769}}, "agreement_between_methods": ["The barrier for hopping spans 0.133 eV among these 3 methods, or 17% of their mean size.", "The adsorption energy spans 0.766 eV among these 3 methods, or 18% of their mean size.", "They agree on the sign of each energy that more than one of them gives."], "rates_per_second": {"about": "At 25, 100, 250 and 400 °C, for crossing one copy of that saddle from the site that its barrier counts from, by transition-state theory with no tunnelling or recrossing. Every method takes rev-vdW-DF2's prefactors, which treat the adatom alone, on a held slab, as a quantum harmonic oscillator. The prefactors haven't been checked against measurements, and an error of 0.1 eV in a barrier changes a rate 49-fold at 25 °C and 5.6-fold at 400 °C.", "hopping, in the easiest direction": {"prefactor": "1.7e13, 1.6e13, 1.6e13, 1.6e13 (from vibrations of 4.4, 6.2 and 8.9 THz at the site, and 1.7 and 9.1 THz across the saddle)", "rev-vdW-DF2": "4.7e0, 1.5e3, 1.1e6, 4.4e7", "r²SCAN+rVV10": "6.6e-2, 5.0e1, 9.9e4, 6.6e6", "RPBE": "1.2e1, 3.2e3, 1.9e6, 6.6e7", "fastest_over_slowest": "1.8e2, 63, 19, 9.9"}, "hopping, in any other direction": {"prefactor": "8.8e12, 8.6e12, 8.4e12, 8.3e12 (from vibrations of 4.4, 6.2 and 8.9 THz at the site, and 3.7 and 8.0 THz across the saddle)", "rev-vdW-DF2": "4.1e-4, 7.7e-1, 4.2e3, 4.9e5", "r²SCAN+rVV10": "1.7e-5, 6.0e-2, 6.7e2, 1.2e5", "RPBE": "5.6e-3, 6.2e0, 1.8e4, 1.6e6", "fastest_over_slowest": "3.3e2, 1.0e2, 27, 13"}}, "routes_in_rev-vdW-DF2": {"barrier for hopping, in the easiest direction": "The route runs along [001]. On the corrected potential the route has 1 move, of 3.0 Å, and advances by (3.0, 0.0) Å.", "barrier for hopping, in any other direction": "The route runs across [001]. On the corrected potential the route has 2 moves, of 2.6 and 2.6 Å, and advances by (0.0, 4.2) Å."}, "sites_and_saddles_in_rev-vdW-DF2": {"lowest site": {"nearest_neighbours_A": "2 Ru at 2.41", "height_over_the_clean_slab's_outermost_atom_A": 1.86, "most_displaced_atom_of_the_slab": "Ru, by 0.07 Å", "adatom's_Bader_charge_e": 0.94, "adatom's_Hirshfeld_moment_muB": 0.0, "change_in_the_work_function_eV": -0.22, "atoms_around_the_adatom_A": "Al 0.00 0.00 0.00; Ru 1.55 0.00 -1.85; Ru -1.55 0.00 -1.85; Al 0.00 -2.11 -1.90; Al 0.00 2.11 -1.90; Al 0.00 0.00 -3.97; Al 2.98 -2.12 -1.85; Al 2.98 2.12 -1.85; Al -2.98 -2.12 -1.85; Al -2.98 2.12 -1.85"}, "saddle of the hop in the easiest direction": {"energy_over_the_lowest_site_eV": 0.742, "nearest_neighbours_A": "1 Ru at 2.31", "height_over_the_clean_slab's_outermost_atom_A": 2.28, "most_displaced_atom_of_the_slab": "Al, by 0.02 Å", "adatom's_Bader_charge_e": 0.77, "adatom's_Hirshfeld_moment_muB": 0.0, "change_in_the_work_function_eV": -0.41, "adatom's_rough_share_of_the_motion_along_the_path": 0.97, "atoms_around_the_adatom_A": "Al 0.00 0.00 0.00; Ru 0.00 0.01 -2.31; Al 1.49 -2.10 -2.29; Al -1.49 -2.10 -2.29; Al 1.49 2.12 -2.29; Al -1.49 2.12 -2.29; Ru -2.98 0.01 -2.31; Ru 2.98 0.01 -2.31"}, "saddle of the hop in another direction": {"energy_over_the_lowest_site_eV": 0.966, "nearest_neighbours_A": "1 Ru at 2.42", "height_over_the_clean_slab's_outermost_atom_A": 2.0, "most_displaced_atom_of_the_slab": "Al, by 0.13 Å", "adatom's_Bader_charge_e": 0.67, "adatom's_Hirshfeld_moment_muB": 0.0, "change_in_the_work_function_eV": -0.19, "adatom's_rough_share_of_the_motion_along_the_path": 0.84, "atoms_around_the_adatom_A": "Al 0.00 0.00 0.00; Ru 0.00 -1.45 -1.94; Al 1.58 0.62 -2.09; Al -1.58 0.62 -2.09; Ru 0.00 2.65 -1.96; Ru -3.01 -1.51 -2.03; Ru 3.01 -1.51 -2.03; Ru 0.00 0.61 -4.13"}}, "clean_surface": {"work_function_eV": {"rev-vdW-DF2": 4.91, "r²SCAN+rVV10": 4.83, "RPBE": 4.59}, "top_layer's_d_band_centre_from_the_Fermi_level_eV": {"rev-vdW-DF2": {"Ru": -0.86}}, "largest_Hirshfeld_moment_of_an_atom_muB": {"rev-vdW-DF2": 0.0, "r²SCAN+rVV10": 0.32, "RPBE": 0.0}}, "free_atom": {"moment_muB": {"rev-vdW-DF2": 1.0, "r²SCAN+rVV10": 1.0, "RPBE": 1.0}}, "notes_on_the_results": {"doubts": ["For the saddle of the hop in the easiest direction and saddle of the hop in another direction, the program warned in r²SCAN+rVV10 that a lower magnetic order may exist.", "For the lowest site, the program warned in r²SCAN+rVV10 that it couldn't confirm the electronic state as the lowest.", "The clean slab is magnetic in r²SCAN+rVV10 (up to 0.32 μB on an atom), but not in rev-vdW-DF2 and RPBE. That magnetism may be an error of the functional, which its values then carry."]}, "run_times": ["r²SCAN+rVV10 relaxation of a clean slab (64 atoms): 1,254 s on 16 vCPUs (AMD EPYC).", "rev-vdW-DF2 relaxation of a clean slab, 2 runs (64 atoms): 90 to 283 s each on 16 vCPUs (AMD EPYC).", "search for sites and paths on the learned potential PET-MAD-S v1.6.0 (65 atoms): 56 s on 8 vCPUs (Intel Xeon).", "rev-vdW-DF2 single points that steer the search in the DFT code, 2 runs (65 atoms): 91 to 94 s each on 16 vCPUs (AMD EPYC).", "search for sites and paths on the learned potential PET-OMat-S v1.0.0, corrected to the DFT points so far, 2 runs (65 atoms): 145 to 199 s each on 8 vCPUs (AMD EPYC).", "rev-vdW-DF2 points that settle a minimum, and its search for lower states, in the DFT code (65 atoms): 223 s on 16 vCPUs (AMD EPYC).", "rev-vdW-DF2 points that settle a saddle, and its search for lower states, in the DFT code, 2 runs (65 atoms): 248 to 340 s each on 16 vCPUs (AMD EPYC).", "rev-vdW-DF2 single point of a clean slab, with the search for lower states, in the DFT code (64 atoms): 183 s on 16 vCPUs (AMD EPYC).", "rev-vdW-DF2 states of a free atom in the DFT code (1 atoms): 147 s on 8 vCPUs (AMD EPYC).", "rev-vdW-DF2 single points for the adatom's vibrations in the DFT code, 3 runs (65 atoms): 111 to 131 s each on 16 vCPUs (AMD EPYC).", "r²SCAN+rVV10 single point of a clean slab, with the search for lower states, in the DFT code (64 atoms): 363 s on 16 vCPUs (AMD EPYC).", "r²SCAN+rVV10 states of a free atom in the DFT code (1 atoms): 222 s on 8 vCPUs (AMD EPYC).", "r²SCAN+rVV10 points that settle a minimum, and its search for lower states, in the DFT code (65 atoms): 2,242 s on 16 vCPUs (AMD EPYC).", "r²SCAN+rVV10 points that settle a saddle, and its search for lower states, in the DFT code, 2 runs (65 atoms): 515 to 1,149 s each on 16 vCPUs (AMD EPYC).", "RPBE relaxation of a clean slab, 2 runs (64 atoms): 79 to 199 s each on 16 vCPUs (AMD EPYC).", "RPBE single point of a clean slab, with the search for lower states, in the DFT code (64 atoms): 186 s on 16 vCPUs (AMD EPYC).", "RPBE states of a free atom in the DFT code (1 atoms): 41 s on 8 vCPUs (AMD EPYC).", "RPBE points that settle a minimum, and its search for lower states, in the DFT code (65 atoms): 209 s on 16 vCPUs (AMD EPYC).", "RPBE points that settle a saddle, and its search for lower states, in the DFT code, 2 runs (65 atoms): 220 to 222 s each on 16 vCPUs (AMD EPYC, Intel Xeon)."]}